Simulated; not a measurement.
{"formula": "LiVO2", "space_group": "R-3m", "property": "sound speeds, the Debye temperature, and rough estimates of the thermal conductivity", "method": {"name": "Christoffel's equation for sound, starting from the crystal as relaxed in PBE+D3", "program": "dft", "in_general": "The elastic constants, from strained cells in the ground state's own method, give the speeds and the Debye temperature. Cahill's model gives the conductivity of a glass, and Slack's formula a rough one for the crystal, with no scattering calculated and the anharmonicity guessed from Poisson's ratio. In our test on 51 measured crystals, with r²SCAN's elastic constants, Slack's was typically off by a factor of 2.6, either way. The ground state's own program gives the stresses. Our own scripts fit the elastic constants to them, and apply the published formulas.", "caveats": ["The ground state's runs didn't search the filling of the open d or f shell, so a state of lower energy, perhaps with a gap, may have been missed."]}, "caution": "Some of these results are doubtful; see the notes after them.", "structure": {"cell": {"a": 2.823, "c": 14.656}, "sites": [["Li", "3a", 0, 0, 0], ["V", "3b", 0, 0, 0.5], ["O", "6c", 0, 0, 0.2469]], "relaxed_in": "PBE+D3", "starting_structure": "a calculated one from the Materials Project"}, "values": {"longitudinal_sound_speed_of_a_polycrystal_in_km/s": null, "shear_sound_speed_of_a_polycrystal_in_km/s": null, "Debye_mean_of_the_sound_speeds_in_km/s": null, "highest_sound_speed_in_any_direction_in_km/s": null, "lowest_sound_speed_in_any_direction_in_km/s": null, "acoustic_impedance_of_a_polycrystal_in_MRayl": null, "Debye_temperature_from_the_elastic_constants_in_K": null, "least_lattice_thermal_conductivity_at_300_K_by_Cahill's_model_in_W/(m_K)": null, "lattice_thermal_conductivity_at_300_K_by_Slack's_formula_in_W/(m_K)": null}, "notes_on_the_results": {"notes": ["Sound, from the elastic constants by the DFT code's PBE+D3: there are no speeds to give.", "Stiffness: a strain of about 2% moves atoms by up to 0.19 Å, which gains up to 19 meV per atom, so the crystal is unstable or nearly so, and there are no reliable elastic constants.", "A linear fit to the stresses all the same gives, in GPa, C₁₁ = 219, C₁₂ = 38.5, C₁₃ = 66.6, C₃₃ = 260, C₄₄ = 41.1, C₁₄ = 14.2 (atoms relaxed under strains of about 2%, x along a and y in the plane of a and b, averaged over magnetic domains). By those the crystal would be mechanically unstable. These numbers may be far off, and don't count as results."]}, "run_times": {"this_calculation": ["PBE+D3 relaxation in a fixed cell for the elastic constants, 9 runs (16 atoms, 1,573 k-points, spin-polarised): from 1.8 min (4 steps) to 52 min (21 steps) on 16 vCPUs, summing to 2.0 h.", "PBE+D3 relaxation in a fixed cell for the elastic constants, unconverged (16 atoms, 1,573 k-points, spin-polarised, 29 steps): 59 min on 16 vCPUs (Intel Xeon).", "PBE+D3 single point for the elastic constants, 3 runs (16 atoms, 1,573 k-points, spin-polarised): 1.7 to 2.9 min each on 16 vCPUs (Intel Xeon), summing to 7.1 min.", "Together these used 49 vCPU-hours."]}}